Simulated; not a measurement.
{"formula": "La2YAs3", "space_group": "I4/mmm", "property": "plasma frequency and Fermi velocity", "method": {"name": "r²SCAN+rVV10", "program": "The DFT code and BoltzTraP2 26.3.1", "known_error": "In our tests on 28 metals, its plasma frequencies missed the measured ones by 13% in the median and were mostly too high, most of all in the magnets Fe and FeSn, at 1.7 and 2.6 times the measured."}, "notes": ["BoltzTraP2 interpolated the bands from 712 irreducible k-points. The sums over the Fermi surface are at 300 K, without spin–orbit coupling. The plasma frequency is Drude's, unscreened. All electrons are taken to have one mean free path λ, which isn't calculated. Correlations that make electrons heavier are left out."], "caution": "Some of these results are doubtful; see the notes after them.", "structure": {"cell": {"a": 4.293, "c": 18.144}, "sites": [["La", "4e", 0, 0, 0.3347], ["Y", "2a", 0, 0, 0], ["As", "2b", 0, 0, 0.5], ["As", "4e", 0, 0, 0.1627]], "relaxed_in": "r²SCAN+rVV10", "starting_structure": "a calculated one from the Alexandria database"}, "values": {"plasma_frequency_eV": 0.74, "rms_fermi_velocity_1e5_m_per_s": 3.59, "resistivity_times_mean_free_path_1e-16_ohm_m2": 348, "lowest_plasma_frequency_eV": 0.73, "highest_plasma_frequency_eV": 0.75, "resistivity_times_mean_free_path_along_best_axis_1e-16_ohm_m2": 334, "resistivity_times_mean_free_path_along_worst_axis_1e-16_ohm_m2": 355}, "ground_state": {"method": "r²SCAN+rVV10", "program": "dft", "energy_above_hull_meV_per_atom": 32, "magnetic_order": "none"}, "notes_on_the_results": {"notes": ["The plasma frequency is 0.73 eV in the ab plane and 0.75 along c, with a root mean square of 0.74. On their own k-mesh, these sums have 0.045 states per eV and atom at the Fermi level.", "The resistivity times λ is 355 × 10⁻¹⁶ Ω m² in the ab plane and 334 along c, with a harmonic mean of 348.", "In this method it has few carriers, whose number rests on a slight overlap of the bands, so these figures are only rough.", "The remaining notes are on the crystal's structure and ground state.", "Another structure of this formula, one from OQMD in space group P-3m1, lies 20 meV per atom below the crystal.", "The ground state's bands, in r²SCAN+rVV10, touch or overlap only slightly, and that functional can close a real gap."]}, "run_times": {"this_property": ["r²SCAN+rVV10 single point with band energies, 2 runs (6 atoms, 243 k-points): 16 s (bands at 108 k-points) and 18 s (bands at 60 k-points) on 4 vCPUs (Intel Xeon).", "r²SCAN+rVV10 single point with band energies, 5 runs (6 atoms, 243 k-points): from 7 s (bands at 302 k-points) to 11 s (bands at 320 k-points) on 16 vCPUs (Intel Xeon), summing to 47 s.", "BoltzTraP2, band interpolation and Boltzmann transport, 4 runs (6 atoms, 7 bands): from 3 s (60 irreducible k-points) to 6 s (712 irreducible k-points) on 4 vCPUs (AMD EPYC), summing to 18 s.", "Together these used 16 vCPU-minutes."]}}